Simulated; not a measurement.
{"formula": "NaLaIn2Br6", "space_group": "R3", "property": "relaxed structure and formation energy", "method": {"name": "r²SCAN+rVV10", "program": "dft"}, "notes": ["A learned potential took the relaxation's first steps, and DFT finished it. No distortion of lower symmetry was looked for, except any that an order of spins or orbitals brings, so the crystal may be unstable against one.", "The hull is built from a list of measured and predicted phases of these elements, in the same method. Most of those were relaxed by a learned potential and then loosely by DFT, which in a few left the potential's cell as it was.", "A label such as In1 counts that element's sites, in the structure's order.", "Our list of phases has no other structure of this formula, so none was compared.", "The gap of a halide in r²SCAN+rVV10 is typically 25 to 35% too narrow, by our tests."], "values": {"formation_energy_eV_per_atom": -1.51, "energy_above_hull_meV_per_atom": 68, "cohesive_energy_eV_per_atom": 3.46, "band_gap_eV": 3.41, "gap_is_direct": false, "least_direct_gap_eV": 3.43, "density_g_per_cm3": 4.1, "volume_Å3_per_atom": 35.25, "magnetic_order": "none", "dimensions_of_bonding": 3, "is_polar": true, "nearest_neighbours_Å": {"Na–Br": 2.89, "La–Br": 2.92, "In–Br": 3.3}, "neighbours": {"Na": "6 Br (3 at 2.89 and 3 at 2.96 Å) [NaBr₆ octahedron, angles 85 to 103°]", "La": "6 Br (3 at 2.92 and 3 at 2.95 Å) [LaBr₆ octahedron, angles 85 to 98°]", "In1": "6 Br (3 at 3.31 and 3 at 3.33 Å)", "In2": "6 Br (3 at 3.30 and 3 at 3.32 Å)", "Br1": "1 Na at 2.89 Å, 1 La at 2.95 Å and 2 In at 3.31 and 3.32 Å", "Br2": "1 La at 2.92 Å, 1 Na at 2.96 Å and 2 In at 3.30 and 3.33 Å"}, "lowest_mixture_of_other_formulas": [{"formula": "LaIn2Br5", "space_group": "Pnma", "share_of_atoms": 0.8, "formation_energy_eV_per_atom": -1.522, "structure_is_from": "Alexandria"}, {"formula": "NaBr", "space_group": "Fm-3m", "share_of_atoms": 0.2, "formation_energy_eV_per_atom": -1.8, "structure_is_from": "the Materials Project"}], "energy_above_that_mixture_meV_per_atom": 68}, "structure": {"cell": {"a": 7.999, "c": 19.084}, "sites": [["Na", "3a", 0, 0, 0], ["La", "3a", 0, 0, 0.4955], ["In", "3a", 0, 0, 0.2738], ["In", "3a", 0, 0, 0.7797], ["Br", "9b", 0.0771, 0.72, 0.0653], ["Br", "9b", 0.0821, 0.3513, 0.57]], "relaxed_in": "r²SCAN+rVV10", "before_relaxation": {"source": "a calculated one from the Alexandria database", "space_group": "R3", "cell": {"a": 8.039, "c": 20.441}, "sites": [["Na", "3a", 0, 0, 0], ["La", "3a", 0, 0, 0.4955], ["In", "3a", 0, 0, 0.2878], ["In", "3a", 0, 0, 0.7916], ["Br", "9b", 0.0737, 0.7161, 0.0708], ["Br", "9b", 0.0746, 0.3429, 0.5702]]}}, "notes_on_the_results": {"notes": ["Through its 6 Br, Na shares a face with 1 In, edges with 3 In, and corners with 6 La and 3 In. Through its 6 Br, La shares a face with 1 In, edges with 3 In, and corners with 6 Na and 3 In. Through its 6 Br, In1 shares a face with 1 La, edges with 3 Na, and corners with 3 La and 6 In (In–Br–In 113 to 118°). Through its 6 Br, In2 shares a face with 1 Na, edges with 3 La, and corners with 3 Na and 6 In (In–Br–In 113 to 118°).", "The formation energy is relative to bcc Na, double hcp La, fcc In and solid Br₂.", "No moments survive from a start with parallel spins.", "The band gap is indirect, from a point near k = (0, 0, 1.17) to the zone-boundary point k = (0, 0, 1.5). At their nearest, the two edges' k-points lie 0.11 Å⁻¹ apart. The least direct gap lies at a point near k = (0, 0, 1.29). Here k is in the reciprocal axes of the conventional cell."], "on_the_method": {"known_error": "On compounds with a large volume per atom in our tests, it missed measured formation enthalpies by 0.06 eV per atom and volumes by 1.7% on average. Its competing phases and elements may have used any of our builds. Put on one zero, their energies agreed within 0.13 meV per atom in nine of ten, but about one magnetic run in fifty ended in another state."}}, "run_times": {"relaxation_and_ground_state": ["The learned potential PET-MAD, first guess at the structure, which DFT may not use (10 atoms): 12 s on 4 vCPUs (Intel Xeon).", "r²SCAN+rVV10 single point (10 atoms, 3×3×3 k-mesh, spin-polarised): 21 s on 4 vCPUs (Intel Xeon).", "r²SCAN+rVV10 relaxation (10 atoms, 3×3×3 k-mesh, 8 steps): 29 s on 4 vCPUs (Intel Xeon).", "r²SCAN+rVV10 relaxation (10 atoms, 5×5×5 k-mesh, 2 steps): 5 s on 16 vCPUs (AMD EPYC).", "r²SCAN+rVV10 single point with band energies (10 atoms, 3×3×3 k-mesh, bands at 48 k-points): 6 s on 16 vCPUs (AMD EPYC).", "r²SCAN+rVV10 single point with band energies, 2 runs (10 atoms, 3×3×3 k-mesh): 12 s (bands at 10 k-points) and 14 s (bands at 7 k-points) on 4 vCPUs (Intel Xeon).", "Together these used 8.8 vCPU-minutes."]}}